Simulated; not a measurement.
{"formula": "CaAl2Sb2O7", "space_group": "R32", "property": "Mössbauer parameters", "of": {"nucleus": "121Sb"}, "method": {"name": "r²SCAN", "program": "dft", "known_error": "In our tests its isomer shifts missed 16 measured ones by 0.5 mm/s on average, and its quadrupole couplings missed 83 measured ones of various elements, three of them Sb's, by 10% in the median."}, "notes": ["The parameters are for atoms at rest. Velocities are for the γ ray of 37.13 keV. The coupling is eQVzz, for the ground level's tabulated quadrupole moment Q of −543 mb (Stone, IAEA, INDC(NDS)-0833, 2021).", "The isomer shift is against InSb, from the density at the nucleus by a straight line that is fitted to the measured shifts of 16 sites. In our tests that line put InSb itself at +0.47 mm/s, and not at zero. How well it ranks similar crystals hasn't been tested.", "Spin–orbit coupling is left out, which can move the gradients at and beside Sb. In our tests it moved some heavy elements' by next to nothing, and Bi's in Bi₂Se₃ by over half.", "The remaining notes are on the crystal's structure and ground state.", "The gap in r²SCAN is typically 20 to 30% too narrow, by our tests."], "values": {"sites": {"Sb": {"isomer_shift_mm_per_s": -2.16, "quadrupole_coupling_mm_per_s": 15.09, "Vzz_1e21_V_per_m2": -34.4, "asymmetry": 0, "Vzz_axis": "along c"}}}, "structure": {"cell": {"a": 5.271, "c": 22.7}, "sites": [["Ca", "3a", 0, 0, 0], ["Al", "6c", 0, 0, 0.4239], ["Sb", "6c", 0, 0, 0.2221], ["O", "3b", 0, 0, 0.5], ["O", "18f", -0.0004, 0.6311, 0.0654]], "relaxed_in": "r²SCAN", "starting_structure": "a calculated one, made by putting other elements into a structure from the Materials Project or the Crystallography Open Database and relaxing it with the learned potential PET-OMat"}, "ground_state": {"method": "r²SCAN", "program": "dft", "energy_above_hull_meV_per_atom": 54, "magnetic_order": "none"}, "notes_on_the_results": {"notes": ["By Löwdin's projections, Sb's valence shell holds 1.58 s and 1.93 p electrons, of which the p orbital along the axis of Vzz holds 0.88 electrons, and the two across it 0.52 each on average. These counts move charge from anions to cations, so they compare only between sites with like neighbours, and to about 0.03 electron. In our tests such counts followed large changes of a gradient, but not always those of about 10%. In a few test crystals an s electron was worth about −19 mm/s of shift, and a p electron +1."]}, "run_times": {"this_property": ["r²SCAN single point with electric field gradients (12 atoms, 196 k-points): 10 s on 4 vCPUs (AMD EPYC).", "r²SCAN single point (12 atoms, 196 k-points): 13 s on 4 vCPUs (AMD EPYC).", "Together these used 92 vCPU-seconds."]}}